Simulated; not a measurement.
{"material": "amorphous SiO₂/largely crystalline HfO₂ with an oxide layer of 75% Be and 25% Ga", "family": "dipole layers between amorphous silica and largely crystalline hafnia", "design": {"dopant": "Ga", "codopant": "Be", "share": 75}, "added_cations_1e14_per_cm2": {"Be": 5.44, "Ga": 1.81}, "method": "Learned potentials made this structure. NEP89 quenched the two films, and PET-MAD relaxed them, and then, with every mass set to 25 u, melted the middle of the stack at 5000 K, held it at 3200 K for 4.5 ps, cooled it to 1400 K in 9 ps and then to 100 K, and relaxed it. r²SCAN at 500 eV (PAW, Γ point, dipole correction) then relaxed it for up to 12 steps, towards 0.12 eV/Å. Atoms tagged 0 stayed where the potentials put them, and those tagged 2 moved as one body. The undoped stacks' and crystalline oxides' values were calculated beforehand in the DFT code, with the same PAW files. A threshold shift is the vacuum step of a blank, which is the same stack with a layer of HfO₂, less this stack's.", "check_against_measurements": "This method missed its check: for six elements, differences between mean shifts were 0.32 V off, where 0.25 was allowed and predicting no change gives 0.44. That supports a large change's direction, and not its size. The other quantities are unchecked. No measured shift was compared for Be. No measured shift was compared for Ga.", "limits": "There is no silicon channel, gate metal or fixed charge, and the layer was put at the interface by hand. The potentials have no explicit long-range electrostatics. PET-MAD's energies favour large dipoles more than r²SCAN's do, so it probably exaggerates differences between layers. The slab's free faces can set its gap. The melt's height is fixed by an assumed volume for each oxide, which the added thickness mostly repeats.", "note": "This is one small glass. Its step scatters from glass to glass by 0.6 to 1.2 V, depending on the layer, so only the mean of many is a prediction. A state's shares are as the DFT code divides it among the atoms, and another division would give other shares.", "zero_of_the_shifts": "The blank only adds HfO₂ to HfO₂, which should shift nothing, yet its vacuum step lies 0.26 ± 0.05 V from that of the stack with no layer, for an unknown cause. So the zero of these shifts is unsure by about that much, and those from the blank were mostly more negative than the measured ones.", "threshold_shift_of_all_cells_V": {"mean": 0.144, "standard_error": 0.078, "cells": 127, "mean_from_the_stack_with_no_layer": 0.412}, "r2SCAN": {"vacuum_step_hafnia_less_silica_eV": -1.205, "slab_gap_eV": 4.205, "highest_filled_state_shares": {"O": 0.94, "Si": 0.03, "Hf": 0.0, "Be": 0.02, "Ga": 0.01}, "lowest_empty_state_shares": {"O": 0.5, "Si": 0.0, "Hf": 0.39, "Be": 0.01, "Ga": 0.1}, "threshold_shift_V": -0.417, "largest_force_left_eV_per_angstrom": 0.103, "dopants": {"Be": {"effective_coordination_number": 3.05, "oxygen_bond_angstrom": 1.579, "share_of_its_oxygens_on_Si": 0.62, "share_of_its_oxygens_on_Hf": 0.38}, "Ga": {"effective_coordination_number": 4.0, "oxygen_bond_angstrom": 1.882, "share_of_its_oxygens_on_Si": 0.12, "share_of_its_oxygens_on_Hf": 0.75}}, "Si_O_Si_bridges": 42, "oxygens_on_one_Si": 12, "O_O_bonds": 0}, "structure_from_the_learned_potentials": {"cell_angstrom": [10.5, 10.5, 28.0], "elements": "O Si O Si O O O Si Si Si Si O O O O O O O Si O O O O O O O O Si Si O O O Si Si Si Si O O O O O Si O Si Si O O Si O O O Si Si Si O O Si O O O O O O O O O O Si Si O O Si O O O O Hf O Hf O Hf O O O O O O O Hf O O O O Hf O Hf Hf Hf Hf Hf O O O O O O O O Hf Hf O O O O O O O O Hf Hf O O Hf O Hf O O Hf O Hf O Hf O O Hf O Hf O Hf Hf O Hf O O O O O O O Be Ga O Be Ga O O O Be Be Be Be", "tags": "11100011011101111000110011011101001011001111000111100000000100000100000112211211111112122112122122112222121111211122211212222222211211212212112211111111111111111", "positions_angstrom": [[7.515, 6.598, 15.235], [2.549, 5.701, 12.732], [6.782, 2.555, 9.923], [8.991, 2.382, 6.394], [5.299, 9.043, 7.293], [9.316, 6.219, 5.308], [3.481, 4.444, 13.013], [9.278, 10.186, 10.724], [4.609, 7.704, 7.876], [0.895, 5.503, 10.24], [5.024, 3.912, 13.006], [1.684, 9.529, 9.187], [9.418, 9.768, 7.655], [10.331, 0.466, 11.629], [7.346, 5.189, 9.914], [1.818, 6.952, 9.937], [4.043, 5.379, 9.682], [3.86, 3.095, 8.181], [1.38, 1.75, 6.752], [6.755, 5.609, 5.3], [1.178, 5.366, 11.846], [4.418, 7.848, 9.49], [10.026, 8.776, 5.306], [5.055, 3.831, 6.041], [5.708, 4.226, 11.574], [8.823, 0.81, 9.699], [8.08, 2.36, 7.747], [3.506, 6.793, 10.278], [7.351, 5.033, 14.817], [5.568, 9.727, 12.104], [10.437, 7.407, 7.505], [4.94, 2.386, 13.324], [5.292, 5.45, 5.974], [2.692, 6.386, 6.324], [2.41, 0.435, 9.273], [8.342, 5.941, 8.933], [3.492, 6.768, 11.866], [9.894, 5.725, 9.685], [0.071, 2.704, 6.666], [8.96, 0.892, 5.689], [1.739, 4.284, 9.574], [1.396, 0.206, 11.954], [8.72, 4.437, 14.198], [7.042, 9.893, 12.678], [9.948, 10.167, 6.157], [8.339, 5.241, 7.492], [8.464, 3.611, 5.474], [7.558, 1.509, 8.996], [8.087, 9.51, 11.499], [1.61, 9.056, 11.814], [2.104, 6.493, 14.034], [4.161, 2.634, 6.659], [5.199, 0.071, 7.808], [8.218, 5.172, 5.874], [0.951, 0.298, 6.154], [2.693, 2.35, 5.987], [10.4, 7.28, 5.874], [2.547, 5.174, 7.418], [3.906, 0.121, 8.786], [10.045, 8.82, 10.034], [8.208, 7.57, 8.774], [5.4, 6.366, 7.34], [3.919, 6.022, 5.29], [6.625, 0.3, 8.515], [1.715, 1.569, 8.316], [2.337, 0.941, 10.861], [4.995, 1.237, 6.682], [9.597, 8.398, 8.505], [3.162, 4.442, 8.745], [3.12, 7.67, 7.218], [1.366, 6.71, 5.473], [7.095, 3.854, 10.851], [7.992, 2.986, 18.337], [1.804, 9.745, 22.705], [1.805, 6.247, 22.71], [2.877, 9.816, 18.016], [3.709, 4.536, 18.656], [1.802, 2.744, 22.706], [4.022, 9.721, 15.848], [8.063, 6.076, 18.379], [3.802, 1.189, 18.64], [1.988, 9.325, 15.657], [2.816, 6.304, 18.436], [5.394, 6.501, 18.987], [6.773, 2.309, 15.213], [4.209, 4.497, 20.696], [3.689, 8.862, 13.976], [9.459, 4.503, 20.695], [2.955, 7.996, 22.281], [5.335, 9.744, 19.022], [10.492, 6.262, 19.046], [9.462, 7.995, 20.696], [7.357, 8.921, 13.927], [2.951, 0.995, 22.278], [6.73, 0.998, 20.893], [8.772, 8.305, 15.106], [0.369, 9.745, 21.176], [5.62, 6.247, 21.18], [3.887, 7.936, 18.624], [9.174, 7.882, 18.633], [9.456, 1.002, 20.693], [1.484, 4.497, 20.891], [9.495, 9.749, 22.644], [9.493, 2.749, 22.646], [5.318, 2.604, 19.026], [9.497, 6.247, 22.652], [7.238, 4.535, 16.375], [9.504, 10.364, 14.931], [0.854, 9.778, 17.27], [9.565, 4.498, 18.41], [6.734, 4.498, 20.89], [10.066, 4.146, 16.565], [10.056, 8.286, 16.844], [5.974, 4.811, 14.026], [4.205, 0.996, 20.696], [7.056, 6.246, 22.709], [4.246, 9.748, 22.654], [1.375, 0.458, 13.553], [6.331, 2.791, 17.146], [8.201, 0.997, 22.278], [0.31, 9.425, 19.113], [4.246, 6.244, 22.649], [8.205, 7.996, 22.28], [1.489, 7.996, 20.89], [2.952, 4.494, 22.28], [7.053, 2.749, 22.707], [6.736, 7.995, 20.892], [5.616, 2.748, 21.18], [7.055, 9.745, 22.706], [9.106, 1.268, 18.608], [10.445, 0.964, 17.198], [5.617, 9.746, 21.181], [9.724, 2.308, 14.237], [7.445, 8.242, 17.173], [0.366, 2.747, 21.177], [10.452, 2.793, 19.135], [8.203, 4.497, 22.279], [1.48, 0.996, 20.889], [1.688, 8.404, 13.854], [0.368, 6.248, 21.18], [2.739, 2.829, 18.437], [6.48, 6.339, 17.22], [4.211, 8.002, 20.699], [4.243, 2.746, 22.648], [8.342, 3.496, 11.786], [4.7, 1.058, 16.898], [4.777, 8.08, 16.797], [5.204, 0.126, 14.552], [7.332, 0.902, 13.279], [5.894, 1.496, 14.06], [8.127, 1.077, 15.038], [8.321, 9.815, 19.038], [9.717, 3.659, 15.211], [6.833, 9.809, 17.959], [10.25, 7.924, 13.963], [5.029, 4.548, 17.21], [7.521, 0.806, 17.07], [10.485, 0.871, 14.185], [8.885, 3.271, 13.144], [4.736, 9.742, 13.334], [1.279, 8.573, 10.276]]}, "structure_after_r2SCAN": {"cell_angstrom": [10.5, 10.5, 28.0], "elements": "O Si O Si O O O Si Si Si Si O O O O O O O Si O O O O O O O O Si Si O O O Si Si Si Si O O O O O Si O Si Si O O Si O O O Si Si Si O O Si O O O O O O O O O O Si Si O O Si O O O O Hf O Hf O Hf O O O O O O O Hf O O O O Hf O Hf Hf Hf Hf Hf O O O O O O O O Hf Hf O O O O O O O O Hf Hf O O Hf O Hf O O Hf O Hf O Hf O O Hf O Hf O Hf Hf O Hf O O O O O O O Be Ga O Be Ga O O O Be Be Be Be", "tags": "11100011011101111000110011011101001011001111000111100000000100000100000112211211111112122112122122112222121111211122211212222222211211212212112211111111111111111", "positions_angstrom": [[7.462, 6.63, 15.402], [2.54, 5.76, 12.746], [6.805, 2.567, 9.959], [8.991, 2.382, 6.394], [5.299, 9.043, 7.293], [9.316, 6.219, 5.308], [3.469, 4.506, 13.063], [9.227, 10.186, 10.75], [4.609, 7.704, 7.876], [0.901, 5.509, 10.239], [5.006, 3.955, 13.073], [1.674, 9.526, 9.224], [9.418, 9.768, 7.655], [10.294, 0.476, 11.632], [7.372, 5.178, 9.942], [1.82, 6.958, 9.938], [4.043, 5.379, 9.683], [3.86, 3.095, 8.181], [1.38, 1.75, 6.752], [6.755, 5.609, 5.3], [1.19, 5.384, 11.842], [4.424, 7.845, 9.489], [10.026, 8.776, 5.306], [5.055, 3.831, 6.041], [5.707, 4.23, 11.635], [8.801, 0.797, 9.701], [8.08, 2.36, 7.747], [3.507, 6.795, 10.278], [7.268, 5.075, 14.961], [5.511, 9.725, 12.268], [10.437, 7.407, 7.505], [4.91, 2.436, 13.436], [5.292, 5.45, 5.974], [2.692, 6.386, 6.324], [2.405, 0.432, 9.288], [8.342, 5.941, 8.933], [3.501, 6.794, 11.865], [9.903, 5.735, 9.675], [0.071, 2.704, 6.666], [8.96, 0.892, 5.689], [1.739, 4.284, 9.572], [1.345, 0.204, 11.982], [8.634, 4.454, 14.351], [7.001, 9.91, 12.792], [9.948, 10.167, 6.157], [8.339, 5.241, 7.492], [8.464, 3.611, 5.474], [7.549, 1.52, 9.004], [8.035, 9.576, 11.58], [1.552, 9.05, 11.868], [2.054, 6.569, 14.022], [4.161, 2.634, 6.659], [5.199, 0.071, 7.808], [8.218, 5.172, 5.874], [0.951, 0.298, 6.154], [2.693, 2.35, 5.987], [10.4, 7.28, 5.874], [2.547, 5.174, 7.418], [3.906, 0.121, 8.786], [10.003, 8.829, 10.052], [8.208, 7.57, 8.774], [5.4, 6.366, 7.34], [3.919, 6.022, 5.29], [6.625, 0.3, 8.515], [1.715, 1.569, 8.316], [2.306, 0.925, 10.888], [4.995, 1.237, 6.682], [9.597, 8.398, 8.505], [3.162, 4.442, 8.745], [3.12, 7.67, 7.218], [1.366, 6.71, 5.473], [7.097, 3.863, 10.909], [7.864, 2.999, 18.5], [1.65, 9.77, 22.896], [1.651, 6.272, 22.9], [2.76, 9.828, 18.185], [3.593, 4.551, 18.836], [1.648, 2.77, 22.896], [3.914, 9.753, 16.013], [7.933, 6.084, 18.543], [3.691, 1.207, 18.821], [1.873, 9.404, 15.785], [2.7, 6.322, 18.614], [5.266, 6.519, 19.169], [6.69, 2.316, 15.375], [4.055, 4.522, 20.887], [3.623, 8.866, 14.141], [9.305, 4.528, 20.885], [2.801, 8.021, 22.472], [5.206, 9.776, 19.212], [10.346, 6.288, 19.232], [9.308, 8.02, 20.887], [7.34, 8.917, 14.021], [2.797, 1.02, 22.469], [6.576, 1.023, 21.083], [8.723, 8.319, 15.246], [0.215, 9.77, 21.367], [5.466, 6.272, 21.371], [3.764, 7.95, 18.807], [9.042, 7.908, 18.816], [9.302, 1.027, 20.884], [1.33, 4.522, 21.082], [9.341, 9.774, 22.835], [9.339, 2.774, 22.836], [5.194, 2.621, 19.204], [9.343, 6.272, 22.842], [7.088, 4.561, 16.505], [9.44, 10.394, 15.063], [0.739, 9.789, 17.44], [9.433, 4.516, 18.588], [6.58, 4.523, 21.081], [9.929, 4.164, 16.736], [9.932, 8.316, 17.02], [5.93, 4.867, 14.105], [4.051, 1.022, 20.886], [6.902, 6.272, 22.899], [4.092, 9.773, 22.844], [1.28, 0.435, 13.594], [6.218, 2.808, 17.306], [8.047, 1.022, 22.468], [0.178, 9.458, 19.288], [4.092, 6.269, 22.84], [8.051, 8.021, 22.47], [1.335, 8.021, 21.08], [2.798, 4.52, 22.47], [6.899, 2.774, 22.897], [6.582, 8.02, 21.082], [5.462, 2.773, 21.37], [6.901, 9.77, 22.897], [8.988, 1.276, 18.786], [10.32, 0.965, 17.373], [5.463, 9.771, 21.371], [9.664, 2.337, 14.37], [7.314, 8.257, 17.374], [0.212, 2.772, 21.367], [10.307, 2.811, 19.321], [8.049, 4.522, 22.47], [1.326, 1.021, 21.08], [1.616, 8.487, 13.953], [0.214, 6.273, 21.371], [2.627, 2.845, 18.62], [6.357, 6.36, 17.391], [4.057, 8.027, 20.889], [4.089, 2.771, 22.839], [8.307, 3.51, 11.898], [4.586, 1.076, 17.073], [4.652, 8.104, 16.97], [5.118, 0.155, 14.717], [7.261, 0.909, 13.433], [5.815, 1.519, 14.208], [8.045, 1.09, 15.191], [8.177, 9.836, 19.245], [9.629, 3.68, 15.368], [6.707, 9.83, 18.144], [10.205, 7.928, 14.133], [4.912, 4.556, 17.399], [7.418, 0.811, 17.241], [10.411, 0.897, 14.294], [8.824, 3.308, 13.276], [4.699, 9.732, 13.515], [1.264, 8.576, 10.315]]}, "run_times": ["melt and quench of 2 cells with the learned potential PET-MAD, 64 runs (161 atoms): 1,880 to 5,848 s each on 4 vCPUs (AMD EPYC, Intel Xeon).", "r²SCAN relaxation, 127 runs (161 atoms): 128 to 845 s each on 16 vCPUs (AMD EPYC, Intel Xeon).", "HSE06 single point, 4 runs (161 atoms): 317 to 617 s each on 16 vCPUs (AMD EPYC)."]}